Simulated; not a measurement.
{"formula": "Li4PTe", "space_group": "P-1", "property": "refractive index and optical absorption", "method": {"name": "r²SCAN by independent particles, moved to HSE06's gap, without excitons, local fields, phonons or spin–orbit coupling", "program": "dft", "known_error": "In our tests on 54 crystals with direct gaps over 1.2 eV, it missed the refractive index measured below the gap by 3% on average, while Abbe numbers were about a quarter too high, and absorption near the edge was often only half the measured."}, "notes": ["Local fields, which are strong in a molecule or a molecular ion, would lower the index most along its bonds, and can halve the birefringence. If p, d or f levels of Te form a band edge, spin–orbit coupling mixes them, which can shrink the spread between polarisations.", "The onsets share the error of HSE06's gap. In our tests on 150 semiconductors to which it gave 1 to 4 eV, HSE06 missed the measured gap by 0.3 eV on average, and was up to about 1 eV too narrow in ionic ones.", "Coordinates of k are in the reciprocal axes of the conventional cell.", "The remaining notes are on the crystal's structure and ground state.", "The gap in r²SCAN is typically 20 to 30% too narrow, by our tests."], "values": {"refractive_index_at_long_wavelengths": 2.47, "electronic_permittivity": 6.12, "refractive_index_at_589_nm": 2.8, "refractive_index_at_589_nm_by_polarisation": {"at 25° from b": 2.54, "at 43° from c": 2.57, "at 8° from a": 3.24}, "birefringence_at_long_wavelengths": 0.385, "birefringence_at_589_nm": 0.703, "abbe_number": null, "onset_of_direct_absorption_at_1_per_μm_eV": 2.43, "onset_above_band_gap_eV": 0.09, "onset_of_direct_absorption_at_10_per_μm_eV": 2.6, "direct_absorption_at_589_nm_per_μm": 0, "efficiency_of_an_ideal_solar_cell_0.5_μm_thick_by_direct_absorption_percent": 13.1}, "structure": {"cell": {"a": 5.358, "b": 7.263, "c": 7.468, "alpha": 111.69, "beta": 106.88, "gamma": 103.68}, "sites": [["Li", "2i", 0.0537, 0.27, 0.4602], ["Li", "2i", 0.2106, 0.2242, 0.8163], ["Li", "2i", 0.2813, 0.6537, 0.2517], ["Li", "2i", 0.4286, 0.0429, 0.2118], ["P", "2i", 0.2855, 0.0108, 0.4874], ["Te", "2i", 0.251, 0.6469, 0.8525]], "relaxed_in": "r²SCAN", "starting_structure": "a calculated one from the Alexandria database"}, "ground_state": {"method": "r²SCAN", "program": "dft", "energy_above_hull_meV_per_atom": 53, "magnetic_order": "none"}, "notes_on_the_results": {"notes": ["Every transition is moved up by 0.35 eV, which makes the least direct gap 2.43 eV, as in HSE06. The band gap in HSE06 is 2.34 eV, and without phonons nothing is absorbed between the two.", "The transition across r²SCAN's least direct gap, at the zone-boundary point k = (0.5, 0, −0.5), is allowed: its Kane energy 2|p|²/m is 2.84 eV, as a mean over polarisations.", "Some polarisation reaches 1 per μm at 2.43 eV, and at 2.65 eV all of them do, a spread of 0.23 eV. The first polarisation lies at 8° from a and the last at 16° from c, 86° apart.", "Up to 9 eV, the mean ε₂, smoothed by 0.1 eV, has a peak of 9.0 at 5.1 eV.", "The mean index rises by 0.6082 from 656 to 486 nm, for an Abbe number of 3.0, which doesn't count, since the crystal absorbs at or near those wavelengths.", "Sunlight (AM1.5G) offers 8.4 mA/cm² above the band gap of 2.34 eV, of which a film 500 nm thick on a mirror, with no reflection at its front, absorbs 7.0 by direct transitions. With only the radiative loss of a perfect absorber with that gap, a film's efficiency would be 13.1%."]}, "run_times": {"this_property": ["HSE06 single point with band energies (12 atoms, 45 k-points, bands at 11 k-points): 38 s on 16 vCPUs (Intel Xeon).", "r²SCAN single point with independent-particle optics (12 atoms, 80 k-points, 40-point k-mesh for the optics, 80 bands, k·p interpolation between the k-points): 70 s on 4 vCPUs (Intel Xeon).", "r²SCAN single point with independent-particle optics (12 atoms, 80 k-points, 1 k-point for the optics, 20 empty bands): 19 s on 4 vCPUs (Intel Xeon).", "Together these used 16 vCPU-minutes."]}}